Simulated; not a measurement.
{"film": "amorphous In–Ga–Zn oxide (In:Ga:Zn = 2:3:1)", "defect": "an oxygen vacancy", "method": "Plane-wave PAW DFT in VASP 6.6.1, with the potentials In_d, Ga_d_GW, Zn, O and H, at 450 eV, in a periodic amorphous cell of about 72 metal atoms, made self-consistent at the one k-point (¼, ¼, ¼). Each run begins with a rough one in PBEsol, which in a charged cell gives a BRMIX warning, as it starts from neutral atoms. Every run is a single point at a structure that r²SCAN relaxed in our DFT code, in a cell that a learned potential had quenched. A defect's structure is a minimum from a search about one site. It needn't be the lowest there, nor its charge the stable one. The cell has one defect for about 100 O, and a uniform background cancels any charge. Its O are matched to the perfect film's by the least movement, which also names any vacant site, and a distance from the defect is from the nearest of that site and its H. r²SCAN and LAK are meta-GGAs, and HSE06 is a screened hybrid. A quadrupole coupling, as NMR sees it, is C_Q = eQV_zz/h, where V_zz is the largest principal value in size of the electric field gradient at the nucleus, with the atoms at rest and no spin. η is that tensor's asymmetry, from 0 to 1, and near 1 the sign of C_Q means little. Q is 2.85783 for ²H, −25.58 for ¹⁷O, 772 for ¹¹⁵In, 107 for ⁷¹Ga and 122 for ⁶⁷Zn, in mb (Pyykkö, Mol. Phys. 116, 1328, 2018), the last good to 8%. The cores are frozen, so their polarisation is left out. The atoms described are any H, any hydroxyl's O, the nearest metal to any H on metal and, where electrons are trapped, the nearby metal or pair of metals whose spheres gain most s electrons in r²SCAN. Beside an H, those must also match the metals that hold the electrons in our DFT code. If that leaves no O or no metal, the most changed one is added, which is that within 4 Å whose 1s level the defect moves most, up or down. In, Ga and Zn count as bonded to O within 2.65, 2.35 and 2.5 Å, and to H within 2.45, 2.2 and 2.25, and H to O within 1.3.", "film's_making": "The film is modelled by 8 cubic, periodic and stoichiometric cells of 174 atoms, with no surface and no hydrogen of their own. A learned potential cooled each from a melt, at 10 K/ps from 1,900 to 700 K, at no pressure. r²SCAN relaxed the cells to zero pressure, though a cube keeps a shear stress of about 1 GPa, and aged them: it put a vacancy (neutral, and +2) or a proton at each O, or a hydride beside each metal atom, relaxed, undid that and relaxed again, and kept any form that was over 0.04 eV lower with no O–O or metal–metal bond. A wider search can still find lower ones. A sputtered or ALD film isn't made so, and its structure may differ.", "known_errors": "Against PySCF's r²SCAN with all electrons in 11 small molecules, the gradients at In, Ga and Zn were on average 10 to 12% too small with the usual potentials, and 2 to 4% with semicore ones, which free the next s and p shells. With either they were about 4% too small at O, and 3% too large at H. In four cells of amorphous InGaZnO₄, semicore potentials raised In's by 10%, Ga's by 9% and Zn's by 4%. No value here is corrected for that. In five defects' cells with the usual potentials, a cutoff of 600 eV or four k-points moved an element's in r²SCAN by under 1% on average. No larger cell was tried, and no second code has repeated a film.", "lab_check": "Against seven measured couplings of Zn, Ga and O in crystalline oxides and hydroxides, r²SCAN's median miss was 20%, which misses our bar of 15%, LAK's 20% and HSE06's 18%. r²SCAN's were 20 to 26% too small at three Ga, 43% at the one Zn, and up to 17% too large at three O. With semicore potentials, which we tried afterwards, its median miss was 18%. We found none at In or H, or in a film.", "series": "Quadrupole couplings: oxygen vacancies in amorphous In–Ga–Zn oxide (In:Ga:Zn = 2:3:1)", "cell": {"name": "cell 4, site 163", "atoms_with_no_defect": "In24 Ga36 Zn12 O102", "side_Å": 13.04, "film's_density_g/cm³": 5.81}, "charge": "+2", "metals_about_the_vacant_site_in_the_perfect_film": "In2GaZn", "atoms_within_4_Å_of_the_defect_or_described_below,_by_their_numbers_in_this_cell,_xyz_in_Å": "the vacant site: 0.00 0.00 0.00; O 105: 1.14 -0.25 -1.50; In 0: 1.41 0.88 1.10; Zn 68: -0.14 1.25 -1.57; O 79: -1.88 1.28 -0.55; In 19: 0.28 -2.13 -1.06; O 172: -1.71 -1.63 -0.77; Ga 28: -2.63 -0.30 0.03; O 128: 1.16 2.42 -0.33; O 162: 1.88 -2.02 0.34; O 169: 1.18 -0.39 2.66; O 142: -2.59 -0.67 1.83; O 127: -1.28 2.10 2.15; O 90: 3.41 0.88 0.43; Ga 27: -2.31 2.71 0.65; O 111: -0.41 0.86 -3.57; Ga 37: 2.22 -0.15 -3.04; O 101: 0.03 -3.23 2.04; O 157: 1.67 2.36 2.57; O 108: -0.73 3.25 -2.06; Ga 56: -2.39 0.87 3.01; In 18: 3.79 -1.20 -0.29; O 84: -0.78 -2.27 -3.19", "nuclei": [{"nucleus": "¹⁷O of atom 162", "is": "the most changed O within 4 Å", "neighbours_(and_how_many_O_each_metal_has)": "Ga at 1.88 Å (4 O), In at 2.13 Å (5 O), In at 2.17 Å (6 O)", "from_the_defect_Å": 2.78, "in_the_perfect_film": "Ga at 1.85 Å (4 O), In at 2.10 Å (6 O), In at 2.12 Å (5 O)", "moved_from_there_Å": 0.38, "in_the_perfect_film_in_r²SCAN": {"C_Q_MHz": 4.5, "η": 0.06}, "C_Q_MHz": {"r²SCAN": 4.45, "LAK": 4.13, "HSE06": 4.71}, "η": {"r²SCAN": 0.07, "LAK": 0.08, "HSE06": 0.08}}, {"nucleus": "¹¹⁵In of atom 0", "is": "the most changed metal within 4 Å", "neighbours": "O at 2.03, 2.11, 2.11 and 2.12 Å; nearest metal Zn at 2.85 Å", "from_the_defect_Å": 2.0, "in_the_perfect_film": "O at 2.03, 2.07, 2.10, 2.18 and 2.38 Å; nearest metal Zn at 2.97 Å", "moved_from_there_Å": 0.36, "in_the_perfect_film_in_r²SCAN": {"C_Q_MHz": -302, "η": 0.85}, "C_Q_MHz": {"r²SCAN": -295, "LAK": -292, "HSE06": -317}, "η": {"r²SCAN": 0.61, "LAK": 0.6, "HSE06": 0.61}}], "other_atoms_within_4_Å": {"columns": "the atom (and its neighbours), its distance from the defect in Å, C_Q in MHz in the perfect film in r²SCAN, the same here in r²SCAN, LAK and HSE06, and η here in r²SCAN", "rows": ["O 105 (InGaZn, was In2GaZn) 1.90 1.89 3.94 3.78 4.08 0.60", "Zn 68 (5 O) 2.01 14.3 -16.6 -16.9 -17.1 0.72", "O 79 (Ga2Zn, was Ga3) 2.34 4.95 3.92 3.65 4.10 0.36", "In 19 (5 O) 2.40 326 342 337 359 0.42", "O 172 (InGa2) 2.48 4.69 5.47 5.13 5.66 0.42", "Ga 28 (4 O) 2.65 -21.1 12.9 12.8 13.4 0.23", "O 128 (InGaZn2) 2.70 -2.65 4.19 3.95 4.35 0.88", "O 169 (In3Zn) 2.94 -1.27 -4.01 -3.79 -4.23 0.65", "O 142 (Ga3) 3.24 5.65 5.53 5.15 5.74 0.21", "O 127 (InGa2) 3.26 1.95 -2.89 -2.63 3.16 0.99", "O 90 (In2GaZn) 3.55 3.08 3.07 2.85 3.27 0.70", "Ga 27 (5 O) 3.62 -11.2 -12.7 -12.8 -13.1 0.88", "O 111 (Ga3Zn, was Ga2Zn) 3.70 5.43 -4.06 -3.88 -4.21 0.46", "Ga 37 (4 O) 3.77 -16.6 -10.9 -10.8 -11.2 0.29", "O 101 (InGa2) 3.82 5.02 5.07 4.66 5.33 0.28", "O 157 (In4) 3.87 -3.40 -1.82 -1.68 -1.92 0.95", "O 108 (Ga2Zn, was Ga2) 3.92 -5.17 -6.43 -6.10 -6.64 0.56", "Ga 56 (5 O) 3.94 19.7 -20.4 -20.6 -21.0 0.52", "In 18 (6 O) 3.98 212 -159 -159 -166 0.81", "O 84 (In2Ga2, was InGa2) 3.99 4.18 3.19 3.03 3.31 0.80"]}, "run_times": ["r²SCAN ground state, with core levels and field gradients, in VASP, 2 runs (173 to 174 atoms): 402 to 665 s each on 16 vCPUs (AMD EPYC, Intel Xeon).", "LAK ground state, with core levels and field gradients, in VASP (173 atoms): 777 s on 16 vCPUs (Intel Xeon).", "HSE06 ground state, with core levels and field gradients, in VASP (173 atoms): 3,935 s on 16 vCPUs (AMD EPYC)."]}